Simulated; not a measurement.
{"material": "amorphous Sn₇₆Si₂₄ oxide", "nominal_atomic_percent": {"O": 66.67, "Si": 8.0, "Sn": 25.33}, "how_its_cells_were_made": "The learned potential PET-MAD-S 1.6 cooled 6 melts of about 100 atoms (starting temperature 3500 to 4000 K) at 76 to 89 K/ps, with its pressure corrected to DFT's, to 45% of their starting temperature, and then to 300 K in a few ps. VASP, in r²SCAN+rVV10 without spin, then relaxed each glass's atoms and volume at 0 K. Springs kept the hot anions from pairing. So fast a quench leaves more disorder than a real glass has, and the composition may really crystallise or unmix.", "cell": "Number 5 of 6. One cell's values scatter about the glass's.", "atoms_in_the_cell": {"O": 66, "Si": 8, "Sn": 25}, "structure": {"method": "A learned potential's quench, last relaxed in r²SCAN+rVV10 by our DFT code.", "cubic_cell_side_angstrom": 10.838, "positions_angstrom": {"O": [[10.12, 0.51, 5.51], [1.04, 10.75, 10.04], [1.53, 1.55, 1.17], [4.96, 6.33, 2.11], [7.87, 2.99, 8.16], [0.14, 0.23, 2.97], [1.29, 7.75, 10.03], [9.01, 8.92, 2.56], [10.78, 7.09, 2.3], [2.06, 3.65, 2.45], [10.37, 3.93, 7.65], [9.66, 2.87, 10.15], [3.09, 0.3, 3.12], [3.59, 0.37, 0.28], [3.03, 10.08, 6.05], [6.33, 5.89, 10.33], [3.72, 7.56, 5.03], [7.81, 0.14, 8.76], [5.68, 1.63, 9.97], [1.09, 5.57, 4.64], [5.21, 5.66, 6.1], [2.24, 5.99, 1.58], [6.33, 8.39, 1.91], [6.54, 8.06, 4.99], [1.69, 9.6, 1.35], [9.42, 4.93, 3.15], [4.23, 7.76, 0.05], [1.22, 8.72, 4.25], [7.68, 0.16, 3.67], [8.37, 9.19, 6.28], [4.55, 2.53, 1.66], [5.2, 10.49, 4.32], [7.96, 4.21, 0.79], [9.36, 7.28, 4.64], [8.51, 6.77, 0.73], [4.19, 4.87, 3.94], [10.75, 4.07, 1.14], [9.26, 8.98, 9.09], [6.14, 3.02, 4.28], [9.0, 2.14, 1.97], [10.27, 1.37, 7.99], [3.24, 0.08, 8.42], [1.56, 2.23, 6.75], [0.38, 9.82, 7.47], [4.25, 8.45, 7.83], [3.93, 6.18, 8.84], [10.01, 7.1, 7.12], [0.29, 2.62, 4.18], [6.59, 9.0, 10.06], [1.91, 2.44, 9.32], [3.43, 4.33, 0.08], [8.79, 5.21, 9.38], [8.01, 5.18, 6.07], [8.81, 2.69, 5.01], [3.53, 2.33, 4.51], [2.89, 4.7, 6.68], [5.01, 2.64, 7.2], [1.28, 4.97, 9.62], [8.47, 10.43, 0.37], [7.06, 5.88, 3.46], [5.85, 0.52, 1.66], [6.88, 7.32, 7.82], [7.58, 0.88, 6.38], [1.66, 7.29, 7.04], [5.5, 10.57, 7.16], [3.82, 8.59, 2.57]], "Si": [[1.99, 0.07, 0.47], [7.85, 5.58, 10.7], [4.83, 7.88, 1.57], [3.99, 10.01, 7.35], [9.28, 3.27, 0.87], [9.11, 3.71, 8.82], [8.0, 9.74, 9.82], [4.92, 1.3, 0.47]], "Sn": [[10.46, 2.42, 6.18], [1.6, 3.36, 0.21], [3.57, 6.69, 6.9], [0.4, 7.22, 5.43], [5.02, 1.44, 3.42], [9.25, 10.64, 7.28], [8.74, 6.87, 2.69], [5.62, 7.43, 9.27], [1.65, 3.9, 7.97], [9.42, 1.21, 3.71], [7.86, 4.27, 4.37], [0.18, 8.12, 8.52], [3.85, 4.61, 2.01], [8.06, 7.14, 6.31], [6.45, 1.56, 8.03], [0.63, 5.23, 2.75], [6.74, 10.1, 5.51], [1.37, 0.67, 8.26], [4.51, 3.72, 5.66], [5.32, 6.6, 4.24], [3.23, 9.42, 4.23], [2.63, 6.37, 10.42], [0.21, 9.1, 2.51], [7.39, 10.03, 1.92], [1.8, 1.76, 3.29]]}}, "density": {"method": "The volume that VASP's r²SCAN+rVV10 gave after the learned potential's quench.", "known_error": "It was 4% from the measured density (root mean square) in 45 oxide glasses and dense films.", "g_per_cm3": 5.54}, "thermal_conductivity": {"method": "Calculated by the harmonic theory of Allen and Feldman, in r²SCAN+rVV10 without spin, by our plane-wave PAW DFT code. That relaxed the cell's atoms again at its volume, to 0.003 eV/Å, and found its force constants by perturbation theory, at 500 eV and Γ. They were interpolated to 4×4×4 wavevectors, with the long-ranged forces of the Born charges. A mode's diffusivity sums its couplings to the others by the heat flux, and we gave that sum's delta function a Gaussian's standard deviation of 1.2 meV, which is four spacings of the lower half of the modes. The modes have Bose–Einstein statistics, and the structure is frozen at every temperature. Anharmonicity, the long free paths of sound waves, any electrons' heat and a film's interfaces are left out.", "known_error": "It usually reads low, and it failed its check on films. For about 55 bulk oxide glasses at room temperature, it gave a median 0.8 of the measured value, and 0.65 to 1.1 for eight in ten. About a quarter of those were measured as diffusivities, which we multiplied by our own heat capacities. For 19 oxide and nitride films the median was 0.8 too, but that range was 0.5 to 1.6, and it predicted the changes between one laboratory's films no better than assuming none. In–Zn and In–Ga–Zn oxides read 0.45 to 0.75, and no oxide of Hf or Zr could be checked. Other temperatures are nearly unchecked, and the cold values can be much lower still, as Si₃N₄'s was at 100 K.", "at_300_k_w_per_m_k": 0.7, "along_x_y_and_z_at_300_k_w_per_m_k": [0.715, 0.673, 0.712], "by_temperature_w_per_m_k": {"100 K": 0.39, "150 K": 0.515, "200 K": 0.599, "250 K": 0.658, "300 K": 0.7, "400 K": 0.752, "500 K": 0.782, "600 K": 0.8}}, "dielectric_response": {"method": "Perturbation theory in r²SCAN+rVV10 by our DFT code, on a shifted 2×2×2 mesh, with the ions' part from the harmonic modes at Γ. One soft mode can dominate that part in a cell.", "known_error": "These weren't themselves checked against measurements. In 356 oxide cells both constants were a median 2% above those of a method in VASP, whose static constant erred by about 25% against measured oxides. That one was 1.6 to 1.8 times too high for five of nine films with much La or Zr, and only 0.4 to 0.6 of the four highest measured constants, those of Nb₂O₅, SrTa₂O₆, LaLuO₃ and a bismuth borate.", "electronic_dielectric_constant": 3.7, "static_dielectric_constant": 10.3, "mean_born_charges_e": {"O": -1.95, "Si": 3.47, "Sn": 4.03}}, "run_times": ["r²SCAN+rVV10 relaxation, perturbation theory with a field and Allen–Feldman sums in our DFT code (99 atoms): 525 s on 16 vCPUs (AMD EPYC)."]}